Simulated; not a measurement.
{"material": "amorphous In₁₅Se₇₇Te₈", "nominal_atomic_percent": {"In": 15.0, "Se": 77.0, "Te": 8.0}, "how_its_cells_were_made": "A learned potential (a NEP) cooled 6 melts of about 100 atoms (starting temperature 1200 K) at 0.7 K/ps, under 0.3 GPa, and another, PET-MAD, annealed them. VASP, in r²SCAN+rVV10 without spin, then relaxed each glass's atoms and volume at 0 K. The melts were cooled under a load, which was chosen to bring six trial glasses near their measured densities. So fast a quench leaves more disorder than a real glass has, and the composition may really crystallise or unmix.", "cell": "Number 4 of 6. One cell's values scatter about the glass's.", "atoms_in_the_cell": {"In": 16, "Se": 79, "Te": 8}, "structure": {"method": "A learned potential's quench, last relaxed in r²SCAN+rVV10 by our DFT code.", "cubic_cell_side_angstrom": 14.594, "positions_angstrom": {"In": [[13.04, 9.67, 9.94], [10.41, 13.23, 6.15], [8.37, 10.53, 4.82], [9.14, 1.58, 3.6], [4.18, 4.8, 2.85], [3.46, 13.59, 7.23], [10.05, 8.38, 12.17], [6.05, 1.44, 1.5], [2.18, 8.06, 1.08], [2.54, 10.28, 5.05], [11.36, 2.55, 14.11], [4.37, 1.95, 5.26], [6.75, 13.8, 5.26], [5.6, 1.2, 8.65], [0.37, 5.15, 1.48], [13.96, 7.88, 13.17]], "Se": [[11.36, 6.06, 11.52], [3.22, 14.52, 13.91], [0.49, 7.73, 7.26], [8.86, 7.98, 14.45], [8.13, 1.42, 14.21], [7.54, 12.89, 13.4], [13.01, 7.02, 1.9], [4.1, 14.53, 11.73], [4.99, 3.03, 13.92], [9.57, 12.04, 12.38], [7.18, 3.16, 3.12], [10.75, 4.61, 3.62], [4.94, 13.77, 0.73], [0.61, 2.02, 14.09], [13.76, 0.61, 7.35], [4.99, 4.71, 5.41], [5.69, 8.72, 6.31], [13.35, 13.23, 0.77], [7.81, 11.55, 0.7], [0.98, 13.84, 4.68], [1.23, 12.34, 6.53], [7.35, 5.52, 7.67], [8.92, 3.57, 14.59], [2.22, 3.22, 11.33], [3.93, 10.03, 7.25], [1.76, 5.01, 9.92], [11.7, 0.6, 12.49], [3.15, 1.65, 7.64], [0.35, 8.75, 5.15], [9.04, 8.19, 5.5], [7.93, 5.78, 9.91], [13.64, 3.87, 13.99], [2.21, 11.32, 2.66], [14.17, 8.98, 1.23], [6.82, 1.59, 6.35], [0.45, 4.12, 6.8], [5.39, 13.2, 8.93], [10.75, 13.96, 9.08], [13.97, 12.4, 9.99], [2.74, 8.82, 10.96], [9.65, 1.49, 8.86], [9.66, 7.97, 3.21], [3.12, 12.64, 10.63], [8.85, 5.8, 2.88], [11.25, 9.62, 8.03], [14.22, 3.4, 3.27], [6.99, 9.39, 0.14], [0.76, 9.58, 8.69], [6.25, 10.93, 3.42], [7.09, 9.37, 9.23], [5.81, 6.31, 1.46], [10.4, 11.86, 3.74], [12.38, 11.34, 6.84], [1.35, 9.83, 12.58], [2.17, 6.44, 3.14], [9.0, 4.05, 6.83], [6.65, 2.74, 10.45], [5.11, 8.92, 4.02], [11.42, 1.5, 2.02], [7.83, 14.0, 2.9], [13.35, 14.58, 5.1], [3.15, 5.87, 6.45], [4.25, 13.78, 4.74], [8.06, 12.2, 6.84], [3.55, 2.29, 2.75], [3.68, 5.79, 8.74], [8.98, 7.96, 9.6], [14.08, 5.08, 4.91], [10.87, 5.15, 5.94], [11.04, 14.0, 1.1], [13.18, 2.86, 7.56], [13.42, 6.85, 10.69], [12.11, 9.95, 12.38], [10.56, 1.18, 5.71], [8.62, 1.58, 11.03], [11.94, 6.4, 14.23], [1.56, 6.28, 13.9], [4.66, 8.06, 12.14], [3.7, 10.08, 1.32]], "Te": [[0.87, 1.11, 10.53], [0.24, 0.49, 1.52], [12.52, 10.44, 4.43], [12.83, 1.95, 10.64], [9.03, 12.26, 9.93], [0.82, 12.59, 11.98], [6.35, 5.05, 13.91], [6.47, 9.81, 11.7]]}}, "density": {"method": "The volume that VASP's r²SCAN+rVV10 gave after the learned potential's quench.", "known_error": "It was about 4% under the measured density in 32 chalcogenide glasses and films.", "g_per_cm3": 4.86}, "thermal_conductivity": {"method": "Calculated by the harmonic theory of Allen and Feldman, in r²SCAN+rVV10 without spin, by our plane-wave PAW DFT code. That relaxed the cell's atoms again at its volume, to 0.003 eV/Å, and found its force constants by perturbation theory, at 300 eV and Γ. They were interpolated to 4×4×4 wavevectors. The long-ranged forces of the Born charges are left out in this cell, where the filled and empty levels at that k-point, which may be a defect's, lie within 0.5 eV, and the levels there are smeared by 0.05 eV. A mode's diffusivity sums its couplings to the others by the heat flux, and we gave that sum's delta function a Gaussian's standard deviation of 0.33 meV, which is four spacings of the lower half of the modes. The modes have Bose–Einstein statistics, and the structure is frozen at every temperature. Anharmonicity, the long free paths of sound waves, any electrons' heat and a film's interfaces are left out.", "known_error": "It usually reads low, and it failed its check on changes. For about 35 chalcogenide glasses and films at room temperature, it gave a median of about 0.75 of the measured value, and 0.6 to 1.15 for eight in ten. Most bulk selenides read about 0.7, as did Ge₂Sb₂Te₅, the best-measured film, while one laboratory's films and two Te-rich glasses mostly read high. It followed the changes among bulk Ge–Ga–Se glasses, but among like tellurides it did worse than assuming none. Other temperatures are unchecked, and many such glasses soften or crystallise below 600 K.", "at_300_k_w_per_m_k": 0.137, "along_x_y_and_z_at_300_k_w_per_m_k": [0.145, 0.12, 0.145], "by_temperature_w_per_m_k": {"100 K": 0.127, "150 K": 0.133, "200 K": 0.135, "250 K": 0.136, "300 K": 0.137, "400 K": 0.137, "500 K": 0.137, "600 K": 0.138}}, "run_times": ["r²SCAN+rVV10 relaxation, perturbation theory and Allen–Feldman sums in our DFT code (103 atoms): 1,104 s on 16 vCPUs (AMD EPYC)."]}